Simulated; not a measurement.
{"material": "amorphous Ta₀.₇Si₀.₃O₂.₃₅ on monolayer MoS₂", "family": "amorphous insulators on monolayer channels", "design": {"channel": "MoS2", "host": "Ta", "guest": "Si", "share": 0.3, "nitrogen": 0}, "what": "one periodic stack of amorphous Ta₀.₇Si₀.₃O₂.₃₅ and monolayer MoS₂, with two interfaces", "formula": "Mo12Ta24H8O84S24Si10", "method": "A stack is periodic, with one perfect trigonal prismatic sheet of 12 formula units between the two faces of a film of the insulator. The film was melted and quenched alone by the learned potential PET-MAD, with every mass set to 25 u, and four hydrogens on each face, which extra anions balance (two H₂O in an oxide). Restraints kept it within 21 Å, the anions apart, and each hydrogen on an anion near its face. That potential, with D3's dispersion, laid the sheet on the film and set the stack's height. Then r²SCAN+rVV10 relaxed its atoms for up to about eight steps at Γ, and r²SCAN at one other k-point lined up the sheet and the film's middle by the potentials at their atoms. The insulator's edges are medians over 6 cells of the glass alone, which PET-MAD quenched and r²SCAN relaxed. They are from PBE0 with 1/ε∞ of exact exchange, in one snapshot of PET-MAD's zero-point and 300 K vibrations. The sheet is cut from the 2H crystal, as r²SCAN+rVV10 relaxes that. Its edges are the free sheet's in HSE06, each moved as spin–orbit coupling moves r²SCAN's. The code is our DFT code, but for the crystal, the spin–orbit shifts and the glass's ε∞, which are VASP's.", "check_against_measurements": {"summary": "This method failed its check, against 20 barriers for holes by photoemission on MoS₂ and WS₂ of one or more layers. A change of insulator was 1.31 eV off (root mean square), where 0.5 was allowed and predicting no change gives 1.28. The values were 1.0 eV off, and the worst, one each of TiO₂ and ZnO, 2.5 eV. Three changes of channel on silica were 0.95 eV off, against 0.57. Six conduction edges by internal photoemission were from 0.4 eV too low to 1.4 eV too high. These figures are from before hydrogen was tethered to the anions in the melt. The channel's gap, which the barrier for electrons subtracts, is unchecked, as are the density, the permittivity and the bonds.", "properties": {}}, "caveats": ["The barriers rest on the dipoles of the film's faces, which the potential and the assumed amount of hydrogen set, and the standard errors leave that out. The potential feels no long-range field, and nothing keeps a film unpolarised. So a stack's barriers are for the film's middle, between faces whose own can differ by 2 eV. An insulator that is grown on a sheet may meet it quite differently, and its screening of the sheet's gap isn't included.", "A stack has a gap if r²SCAN gives it over 0.3 eV at its one k-point. The others are averaged in, and the mean is unsound if they are the majority.", "By our own rule, a cell is partly crystallised if its cations' strongest Bragg peak is over half a perfect crystal's. Glassy ones have 0.15 to 0.4 of it, and some lie between.", "The hybrid's gaps of these glasses can miss those of real films by about 2 eV either way. Silica's is 9.9 eV against a measured 8.9 (Afanas'ev and Stesmans, 2000).", "The quick quench leaves defects in some films, such as molecules of water, or silicon with under four anions."], "this_stack": {"electron_barrier_ev": 1.73, "hole_barrier_ev": 2.373, "r2scan_gap_at_one_k_point_ev": 2.137}, "mean_of_all_stacks": {"electron_barrier_ev": 1.301, "hole_barrier_ev": 2.797, "percent_with_a_gap": 100.0}, "partly_crystallised": false, "strongest_bragg_peak_of_the_cations": 0.195, "closest_pair_across_without_hydrogen": {"atoms": "S–O", "angstrom": 3.1}, "hydrogens_on_no_anion": 0, "oxygens_with_two_or_more_hydrogens": 2, "silicons_with_under_four_anions": 0, "quench_ps": 14.7, "structure_from_learned_potential": {"lattice_angstrom": [[11.0, 0.0, 0.0], [-5.5, 9.526, 0.0], [0.0, 0.0, 26.197]], "sites_fractional": [["Mo", 0.1796, 0.6802, 0.0566], ["S", 0.8462, 0.3464, 0.9959], ["S", 0.8455, 0.3478, 0.1142], ["Mo", 0.3455, 0.0127, 0.0562], ["S", 0.0134, 0.6799, 0.9965], ["S", 0.011, 0.6794, 0.115], ["Mo", 0.1797, 0.1794, 0.0562], ["S", 0.8451, 0.845, 0.9965], ["S", 0.8453, 0.8457, 0.115], ["Mo", 0.3468, 0.513, 0.0568], ["S", 0.0131, 0.1814, 0.9976], ["S", 0.0118, 0.1793, 0.1152], ["Mo", 0.5122, 0.8456, 0.0559], ["S", 0.1813, 0.514, 0.9984], ["S", 0.1792, 0.5134, 0.1161], ["Mo", 0.512, 0.3455, 0.0559], ["S", 0.1793, 0.0131, 0.9967], ["S", 0.1784, 0.0125, 0.1153], ["Mo", 0.6784, 0.6787, 0.0557], ["S", 0.3454, 0.3464, 0.997], ["S", 0.3456, 0.3455, 0.1157], ["Mo", 0.8449, 0.0118, 0.0558], ["S", 0.5116, 0.6787, 0.9968], ["S", 0.5134, 0.6804, 0.1156], ["Mo", 0.6785, 0.1795, 0.0553], ["S", 0.346, 0.8464, 0.9969], ["S", 0.3467, 0.8471, 0.1156], ["Mo", 0.8453, 0.513, 0.0551], ["S", 0.5108, 0.1785, 0.9965], ["S", 0.5125, 0.1796, 0.1155], ["Mo", 0.0121, 0.8461, 0.0557], ["S", 0.678, 0.5121, 0.9961], ["S", 0.6793, 0.513, 0.1149], ["Mo", 0.0125, 0.3475, 0.0563], ["S", 0.6783, 0.0122, 0.9963], ["S", 0.6789, 0.0131, 0.1149], ["O", 0.4496, 0.0721, 0.8029], ["O", 0.1757, 0.5654, 0.4497], ["O", 0.1215, 0.4877, 0.5985], ["O", 0.4184, 0.9246, 0.5026], ["O", 0.7198, 0.877, 0.3932], ["Si", 0.0395, 0.3917, 0.6481], ["Ta", 0.059, 0.0316, 0.4847], ["O", 0.3941, 0.5134, 0.7054], ["O", 0.6577, 0.0876, 0.594], ["O", 0.5476, 0.6005, 0.3279], ["O", 0.3923, 0.1143, 0.5618], ["O", 0.1197, 0.3376, 0.5115], ["O", 0.1516, 0.9128, 0.6018], ["Si", 0.3827, 0.8225, 0.6561], ["O", 0.9774, 0.6931, 0.6772], ["O", 0.686, 0.6136, 0.5762], ["O", 0.4379, 0.9587, 0.6908], ["Ta", 0.7768, 0.0531, 0.4162], ["Ta", 0.2716, 0.6787, 0.3955], ["Si", 0.4909, 0.6187, 0.6631], ["O", 0.1007, 0.0871, 0.6574], ["O", 0.0126, 0.3031, 0.2811], ["O", 0.9038, 0.1891, 0.3655], ["O", 0.4958, 0.3464, 0.262], ["O", 0.1038, 0.2816, 0.8324], ["Ta", 0.0892, 0.6508, 0.7258], ["O", 0.1089, 0.4862, 0.8911], ["O", 0.9984, 0.468, 0.6913], ["O", 0.4332, 0.484, 0.4173], ["O", 0.8924, 0.8419, 0.6206], ["O", 0.4536, 0.1581, 0.451], ["Ta", 0.5844, 0.664, 0.3976], ["O", 0.539, 0.4224, 0.7566], ["Si", 0.045, 0.9744, 0.6115], ["O", 0.1575, 0.9758, 0.7447], ["O", 0.3561, 0.4678, 0.8035], ["Si", 0.7478, 0.1448, 0.6468], ["O", 0.3727, 0.0573, 0.3531], ["Si", 0.8181, 0.471, 0.5325], ["O", 0.701, 0.0517, 0.4836], ["O", 0.9253, 0.8392, 0.4759], ["Ta", 0.7145, 0.863, 0.7194], ["O", 0.5983, 0.8116, 0.5527], ["O", 0.4776, 0.1017, 0.2601], ["O", 0.0424, 0.0439, 0.5559], ["O", 0.6469, 0.6823, 0.4766], ["O", 0.913, 0.0404, 0.8915], ["O", 0.7522, 0.9511, 0.7854], ["O", 0.4352, 0.5506, 0.608], ["Ta", 0.2847, 0.3912, 0.4726], ["O", 0.5405, 0.7514, 0.7579], ["O", 0.2618, 0.2599, 0.7366], ["Ta", 0.945, 0.1099, 0.8111], ["O", 0.1417, 0.0422, 0.4105], ["O", 0.6386, 0.2392, 0.8924], ["O", 0.1795, 0.5245, 0.3476], ["O", 0.3857, 0.8142, 0.3306], ["O", 0.9833, 0.9491, 0.817], ["Si", 0.3908, 0.4141, 0.7516], ["O", 0.7495, 0.0124, 0.6759], ["O", 0.6992, 0.3061, 0.7827], ["O", 0.8299, 0.1819, 0.8322], ["Ta", 0.2601, 0.8908, 0.5509], ["Ta", 0.3427, 0.9995, 0.7452], ["Ta", 0.2008, 0.4852, 0.8292], ["O", 0.258, 0.3081, 0.3218], ["O", 0.4657, 0.4231, 0.5143], ["O", 0.5727, 0.9593, 0.8537], ["Ta", 0.546, 0.792, 0.8286], ["Ta", 0.461, 0.3997, 0.3212], ["Ta", 0.8188, 0.6419, 0.6371], ["O", 0.2259, 0.7041, 0.6697], ["O", 0.3631, 0.6715, 0.8508], ["O", 0.2185, 0.8144, 0.4072], ["Si", 0.1252, 0.2027, 0.7006], ["O", 0.1965, 0.951, 0.4913], ["Ta", 0.5023, 0.0016, 0.328], ["Ta", 0.2854, 0.0087, 0.4188], ["O", 0.6584, 0.7369, 0.8652], ["O", 0.9935, 0.143, 0.741], ["O", 0.1611, 0.3195, 0.414], ["Ta", 0.5379, 0.6142, 0.5456], ["O", 0.3465, 0.5663, 0.5134], ["O", 0.6596, 0.6855, 0.675], ["O", 0.4532, 0.7312, 0.415], ["O", 0.4954, 0.7694, 0.6632], ["O", 0.6089, 0.0515, 0.3878], ["O", 0.559, 0.3504, 0.3661], ["O", 0.9402, 0.0868, 0.4555], ["O", 0.4389, 0.1806, 0.7088], ["Ta", 0.4678, 0.247, 0.5131], ["O", 0.8754, 0.8474, 0.729], ["O", 0.1578, 0.7017, 0.5348], ["Ta", 0.5798, 0.9648, 0.5389], ["O", 0.3951, 0.8673, 0.5955], ["Si", 0.7967, 0.688, 0.4615], ["O", 0.6594, 0.3341, 0.532], ["O", 0.8184, 0.5692, 0.4867], ["Ta", 0.1252, 0.5105, 0.5277], ["O", 0.9908, 0.7148, 0.7743], ["O", 0.6704, 0.0409, 0.2889], ["Si", 0.0017, 0.8666, 0.7681], ["Ta", 0.8151, 0.2327, 0.287], ["Ta", 0.6211, 0.3236, 0.7215], ["O", 0.7652, 0.3277, 0.3275], ["O", 0.693, 0.2198, 0.6841], ["O", 0.2556, 0.8033, 0.7587], ["O", 0.7625, 0.2704, 0.2219], ["O", 0.9304, 0.4241, 0.5156], ["O", 0.703, 0.4727, 0.6729], ["O", 0.9019, 0.2545, 0.6259], ["O", 0.1379, 0.3361, 0.6711], ["Ta", 0.109, 0.3299, 0.3466], ["O", 0.7572, 0.6562, 0.4013], ["O", 0.1181, 0.5321, 0.7788], ["Ta", 0.6436, 0.1618, 0.8354], ["O", 0.2606, 0.2093, 0.4893], ["O", 0.8732, 0.5505, 0.5865], ["H", 0.5478, 0.1219, 0.2339], ["H", 0.7521, 0.3505, 0.2147], ["H", 0.6423, 0.3422, 0.3558], ["H", 0.4727, 0.1922, 0.2619], ["H", 0.135, 0.572, 0.909], ["H", 0.7569, 0.7763, 0.8578], ["H", 0.9256, 0.1076, 0.9181], ["H", 0.965, 0.9949, 0.9015]]}, "structure_after_r2scan": {"lattice_angstrom": [[11.0, 0.0, 0.0], [-5.5, 9.526, 0.0], [0.0, 0.0, 26.197]], "sites_fractional": [["Mo", 0.2342, 0.7624, 0.061], ["S", 0.9003, 0.4284, 0.0006], ["S", 0.9013, 0.4286, 0.1198], ["Mo", 0.4011, 0.0951, 0.0609], ["S", 0.0678, 0.7622, 0.0013], ["S", 0.067, 0.7609, 0.1207], ["Mo", 0.2342, 0.2614, 0.0609], ["S", 0.9007, 0.9264, 0.002], ["S", 0.9, 0.9277, 0.1207], ["Mo", 0.4008, 0.5948, 0.0607], ["S", 0.0672, 0.2607, 0.0014], ["S", 0.067, 0.2618, 0.1201], ["Mo", 0.5673, 0.9278, 0.0605], ["S", 0.2349, 0.5973, 0.0015], ["S", 0.2336, 0.5945, 0.1203], ["Mo", 0.567, 0.4279, 0.0608], ["S", 0.2341, 0.0947, 0.0014], ["S", 0.2345, 0.0953, 0.1208], ["Mo", 0.7332, 0.7606, 0.061], ["S", 0.4005, 0.4278, 0.0011], ["S", 0.4005, 0.4282, 0.1205], ["Mo", 0.9001, 0.0942, 0.0609], ["S", 0.5672, 0.761, 0.001], ["S", 0.5668, 0.7613, 0.1204], ["Mo", 0.7341, 0.2616, 0.0605], ["S", 0.4008, 0.9287, 0.001], ["S", 0.4013, 0.9285, 0.1205], ["Mo", 0.9007, 0.5948, 0.0605], ["S", 0.567, 0.2616, 0.0012], ["S", 0.568, 0.2619, 0.1204], ["Mo", 0.0678, 0.9281, 0.0614], ["S", 0.7333, 0.5943, 0.0011], ["S", 0.734, 0.5943, 0.1203], ["Mo", 0.067, 0.4285, 0.0603], ["S", 0.7338, 0.0946, 0.0008], ["S", 0.7336, 0.0944, 0.12], ["O", 0.4361, 0.0607, 0.7979], ["O", 0.1693, 0.5352, 0.4487], ["O", 0.1065, 0.4651, 0.5987], ["O", 0.4007, 0.8999, 0.5006], ["O", 0.7085, 0.8521, 0.3905], ["Si", 0.0259, 0.3689, 0.6489], ["Ta", 0.0444, 0.01, 0.4821], ["O", 0.3837, 0.4872, 0.7044], ["O", 0.6467, 0.0671, 0.5907], ["O", 0.5341, 0.5764, 0.3262], ["O", 0.3762, 0.0917, 0.559], ["O", 0.1025, 0.311, 0.5106], ["O", 0.1374, 0.8892, 0.6007], ["Si", 0.3649, 0.7987, 0.6549], ["O", 0.9559, 0.664, 0.678], ["O", 0.6748, 0.5957, 0.5738], ["O", 0.4258, 0.9353, 0.6901], ["Ta", 0.7602, 0.0271, 0.4139], ["Ta", 0.2611, 0.6525, 0.3943], ["Si", 0.4758, 0.5928, 0.6614], ["O", 0.0903, 0.0679, 0.6548], ["O", 0.9892, 0.2854, 0.2803], ["O", 0.885, 0.1627, 0.3638], ["O", 0.4841, 0.3224, 0.2637], ["O", 0.0912, 0.2617, 0.8253], ["Ta", 0.0751, 0.6295, 0.7272], ["O", 0.1178, 0.446, 0.8972], ["O", 0.9867, 0.4453, 0.6926], ["O", 0.4127, 0.4627, 0.4141], ["O", 0.8797, 0.8205, 0.62], ["O", 0.4372, 0.1304, 0.4494], ["Ta", 0.5726, 0.6414, 0.3956], ["O", 0.5201, 0.3905, 0.7577], ["Si", 0.032, 0.9527, 0.6098], ["O", 0.1393, 0.9529, 0.7421], ["O", 0.3462, 0.4522, 0.8026], ["Si", 0.7328, 0.1213, 0.6445], ["O", 0.3561, 0.0292, 0.352], ["Si", 0.8038, 0.4482, 0.5315], ["O", 0.6829, 0.0236, 0.4812], ["O", 0.9079, 0.8186, 0.4731], ["Ta", 0.7002, 0.8411, 0.718], ["O", 0.5779, 0.785, 0.5502], ["O", 0.4465, 0.0656, 0.2575], ["O", 0.0288, 0.0202, 0.5538], ["O", 0.6311, 0.6551, 0.4743], ["O", 0.9114, 0.0402, 0.8906], ["O", 0.7377, 0.9308, 0.783], ["O", 0.4224, 0.5213, 0.6066], ["Ta", 0.2657, 0.37, 0.47], ["O", 0.5266, 0.7275, 0.7557], ["O", 0.2446, 0.2353, 0.7372], ["Ta", 0.9304, 0.0897, 0.8084], ["O", 0.1251, 0.0121, 0.4085], ["O", 0.6253, 0.2207, 0.8885], ["O", 0.1656, 0.4989, 0.3465], ["O", 0.3709, 0.7859, 0.3289], ["O", 0.9679, 0.9288, 0.8159], ["Si", 0.3756, 0.3892, 0.7516], ["O", 0.7293, 0.9865, 0.6731], ["O", 0.6911, 0.2885, 0.7778], ["O", 0.8157, 0.1626, 0.8288], ["Ta", 0.2437, 0.8656, 0.5493], ["Ta", 0.3269, 0.9806, 0.7415], ["Ta", 0.1906, 0.4654, 0.8296], ["O", 0.2376, 0.282, 0.3188], ["O", 0.4474, 0.3998, 0.5113], ["O", 0.5532, 0.9409, 0.8466], ["Ta", 0.5294, 0.7715, 0.8262], ["Ta", 0.4409, 0.3749, 0.3211], ["Ta", 0.8026, 0.6193, 0.6365], ["O", 0.2064, 0.685, 0.6687], ["O", 0.348, 0.6542, 0.8503], ["O", 0.2031, 0.784, 0.4069], ["Si", 0.1113, 0.1797, 0.6993], ["O", 0.1784, 0.9256, 0.4903], ["Ta", 0.4848, 0.9737, 0.3259], ["Ta", 0.2692, 0.9793, 0.4179], ["O", 0.6416, 0.7228, 0.8657], ["O", 0.9745, 0.1157, 0.7372], ["O", 0.1404, 0.292, 0.412], ["Ta", 0.5226, 0.5885, 0.5439], ["O", 0.3286, 0.5414, 0.5143], ["O", 0.6455, 0.6645, 0.6726], ["O", 0.4441, 0.712, 0.4144], ["O", 0.4712, 0.7381, 0.6608], ["O", 0.5901, 0.021, 0.3859], ["O", 0.5341, 0.326, 0.3685], ["O", 0.924, 0.0644, 0.454], ["O", 0.418, 0.1571, 0.702], ["Ta", 0.4514, 0.2237, 0.5103], ["O", 0.8587, 0.8219, 0.7282], ["O", 0.1424, 0.6764, 0.5328], ["Ta", 0.5631, 0.9405, 0.537], ["O", 0.3798, 0.847, 0.5944], ["Si", 0.7828, 0.6646, 0.4599], ["O", 0.6442, 0.3132, 0.5286], ["O", 0.8129, 0.5531, 0.4867], ["Ta", 0.1109, 0.4851, 0.5282], ["O", 0.9769, 0.6947, 0.7747], ["O", 0.652, 0.0193, 0.2852], ["Si", 0.9859, 0.8451, 0.7673], ["Ta", 0.7914, 0.2132, 0.2843], ["Ta", 0.6007, 0.2976, 0.718], ["O", 0.7325, 0.2929, 0.3284], ["O", 0.675, 0.1961, 0.6804], ["O", 0.2424, 0.7849, 0.7578], ["O", 0.7446, 0.2652, 0.2211], ["O", 0.9161, 0.4005, 0.515], ["O", 0.6777, 0.4475, 0.6704], ["O", 0.89, 0.2308, 0.6264], ["O", 0.1281, 0.3163, 0.6706], ["Ta", 0.0894, 0.3036, 0.3444], ["O", 0.7433, 0.6296, 0.3997], ["O", 0.1016, 0.5165, 0.7823], ["Ta", 0.631, 0.1459, 0.8311], ["O", 0.2454, 0.1872, 0.485], ["O", 0.8546, 0.5236, 0.5865], ["H", 0.5055, 0.0757, 0.2285], ["H", 0.7043, 0.3254, 0.2182], ["H", 0.6122, 0.31, 0.3577], ["H", 0.4485, 0.1583, 0.2604], ["H", 0.1625, 0.5198, 0.9222], ["H", 0.7402, 0.7563, 0.8603], ["H", 0.9296, 0.114, 0.915], ["H", 0.9604, 0.9933, 0.9024]]}, "definitions": "The barrier for holes is the channel's valence edge less the insulator's, and that for electrons is the insulator's conduction edge less the channel's. By our own rule, the glass's valence edge passes over one filled level for every 20 anions, which in oxides usually puts it 0.2 to 0.7 eV under the highest, and with nitrogen can put it further. Its conduction edge passes over up to as many empty levels that are spread over fewer than ten atoms.", "run_times": ["r²SCAN and HSE06 on the channel in our DFT code, 2 runs (3 to 12 atoms): 8 to 30 s each on 16 vCPUs (AMD EPYC, Intel Xeon).", "melt, quench and vibrations of the glass with PET-MAD, 6 runs (104 atoms): 1,249 to 1,874 s each on 4 vCPUs (AMD EPYC, Intel Xeon).", "r²SCAN relaxation of the glass in our DFT code, 6 runs (104 atoms): 142 to 403 s each on 16 vCPUs (AMD EPYC, Intel Xeon).", "levels of the glass in our DFT code, once with HSE06 and twice with dielectric-dependent PBE0, 6 runs (104 atoms): 232 to 567 s each on 16 vCPUs (AMD EPYC, Intel Xeon).", "melt and quench of the film with PET-MAD, 16 runs (126 atoms): 1,244 to 2,056 s each on 4 vCPUs (AMD EPYC, Intel Xeon).", "relaxation of the sheet on the film with PET-MAD and D3, 16 runs (162 atoms): 260 to 736 s each on 4 vCPUs (AMD EPYC, Intel Xeon).", "r²SCAN+rVV10 relaxation of the stack in our DFT code, 16 runs (162 atoms): 72 to 241 s each on 16 vCPUs (AMD EPYC, Intel Xeon)."]}